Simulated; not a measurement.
{"formula": "ScMgAl2", "space_group": "Cmcm", "property": "Bader charges", "method": {"name": "r²SCAN, with Bader's analysis of the density", "program": "our DFT code", "known_error": "In our tests on over 100 crystals, our DFT code's and VASP's mean charges of an element differed by 0.01 e in the median, and by about 0.3 e at most, in perchlorates, where our DFT code's match a calculation with all the electrons."}, "notes": ["A Bader charge is not an oxidation state: in a salt it's usually smaller, and in an alloy it also counts how the atoms share the space.", "Our own script averages the atoms' charges, and gives any maximum of the density on a bond between two like atoms of a non-metal or metalloid to those atoms.", "Electrons between the atoms, as in an electride, count as an atom's unless the density has a maximum there."], "caution": "The crystal's structure or ground state is in some doubt; see the notes after the results.", "values": {"mean_charges_e": {"Sc": 1.26, "Mg": 1.47, "Al": -1.37}, "mean_basin_volumes_Å3": {"Sc": 13.0, "Mg": 6.5, "Al": 27.5}}, "structure": {"cell": {"a": 6.077, "b": 10.174, "c": 4.821}, "sites": [["Sc", "4c", 0, 0.1599, 0.25], ["Mg", "4c", 0, 0.6637, 0.25], ["Al", "8g", 0.2389, 0.4174, 0.25]], "relaxed_in": "r²SCAN", "starting_structure": "a calculated one from the Open Quantum Materials Database"}, "ground_state": {"method": "r²SCAN", "program": "our DFT code", "energy_above_hull_meV_per_atom": 77, "magnetic_order": "none"}, "notes_on_the_results": {"notes": ["The remaining notes are on the crystal's structure and ground state.", "Another structure of this formula, one from Alexandria in space group P4/mmm, lies 40 meV per atom below the crystal."]}, "run_times": {"this_property": ["Our DFT code, r²SCAN single point with Bader charges (8 atoms, 576 k-points): 15 s on 4 vCPUs (Intel Xeon)."]}}